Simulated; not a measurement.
{"formula": "ZnTiN2", "space_group": "I-42d", "property": "quasiparticle band gap", "method": {"name": "G₀W₀ from r²SCAN, without phonons or spin–orbit coupling, but for the values that name the coupling", "program": "dft", "known_error": "In our tests on nine chalcogenides, nitrides and silicides of early transition metals, G₀W₀ from r²SCAN missed the measured gap by 0.15 eV on average, and was usually too wide."}, "notes": ["For the gap with spin–orbit coupling, each band edge is moved as the coupling moves it in r²SCAN.", "Excitons absorb light below this gap: by some tens of meV in a covalent semiconductor, by up to several tenths of an eV in an oxide, and by 1 to 4 eV where molecular ions or separate groups, such as NO₂⁻ or VO₄³⁻, hold them.", "The DFT code gives the quasiparticle levels, and our own scripts extrapolate them in plane waves and k-points and interpolate them onto a denser mesh of k-points.", "Coordinates of k are in the reciprocal axes of the conventional cell."], "values": {"band_gap_eV": 2.9, "gap_type": "indirect", "valence_top_at": "near k = (0.35, 0.35, 0)", "conduction_bottom_at": "Γ", "least_direct_gap_eV": 3.74, "least_direct_gap_at": "near k = (0.21, 0, 0)", "numerical_error_eV": 0.06, "quasiparticle_weight_at_valence_top": 0.75, "quasiparticle_weight_at_conduction_bottom": 0.77, "gap_between_the_same_states_in_r²SCAN_eV": 1.99, "gap_between_the_same_states_with_bare_exchange_eV": 11.1, "band_gap_with_spin_orbit_eV": 2.89, "least_direct_gap_with_spin_orbit_eV": 3.73}, "structure": {"cell": {"a": 4.576, "c": 9.133}, "sites": [["Zn", "4a", 0, 0, 0], ["Ti", "4b", 0, 0, 0.5], ["N", "8d", 0.2726, 0.25, 0.125]], "relaxed_in": "r²SCAN", "starting_structure": "a calculated one from the Alexandria database"}, "ground_state": {"method": "r²SCAN", "program": "dft", "energy_above_hull_meV_per_atom": 11, "band_gap_eV": 1.99, "magnetic_order": "none"}, "notes_on_the_results": {"notes": ["On 64 k-points, with the screening and the empty bands cut off at 100 eV, G₀W₀'s gap is an unconverged 2.82 eV. Extrapolating the mesh, from 27 and 64 points, changes that by 0.00 eV. Extrapolating the basis, by runs with harder PAW files and cutoffs of up to 260 eV on a coarser mesh, and by a remainder that is fitted to higher cutoffs in small cells, changes it by +0.08 eV. An edge lies between the mesh's points, where the correction is interpolated. The numerical error is about ±0.06 eV, mostly from the basis.", "Spin–orbit coupling changes r²SCAN's gap by under 0.02 eV.", "The remaining notes are on the crystal's structure and ground state.", "The crystal lies 11 meV per atom above another structure of this formula, one from the Materials Project in space group Pna2_1."]}, "run_times": {"this_property": ["G₀W₀@r²SCAN quasiparticle energies with their ground state, 6 runs (8 atoms): from 9 s (16 k-points, 251 bands, 100 eV screening cutoff) to 76 s (16 k-points, 952 bands, 260 eV screening cutoff) on 4 vCPUs (AMD EPYC), summing to 2.6 min.", "r²SCAN single point with band energies, 2 runs (8 atoms, 5×5×5 k-mesh): 5 s (bands at 2 k-points) and 6 s (bands at 13 k-points) on 4 vCPUs (AMD EPYC).", "r²SCAN+SOC single point with band energies (8 atoms, 5×5×5 k-mesh, with a search for the band edges over many further k-points): 7 s on 16 vCPUs (AMD EPYC).", "Together these used 13 vCPU-minutes."]}}